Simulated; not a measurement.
{"formula": "FeSn2(BO3)2", "space_group": "C2/m", "property": "orbital make-up of the electronic states", "method": {"name": "r²SCAN+U+rVV10 (U = 2.5 eV on Fe), with Löwdin's projections of the states", "program": "our DFT code", "known_error": "In our tests on eleven compounds of Cr to Ni, VASP's U, which acts on other orbitals than our DFT code's, gave the d states 1 to 9 points more of the valence edge, in one made the lowest empty state another band's, and moved the d states' centre up by up to 0.4 eV and the anion's p down by up to 0.6 in the five where those were compared, while another choice of orbitals often changes a share by 10 to 60% of itself."}, "notes": ["Our DFT code projects the states on free atoms' orbitals, made orthogonal by Löwdin's method, and our own script averages over energy, so counts and shares are approximate.", "A shell's centre is the mean energy of the middle 80% of its filled states, over all its element's atoms, and its marks are the means around their 10% and 90% points. Its count includes its share of the bonds, so a formally empty shell has one too.", "What a shell has below the lowest energy that is counted, as in the 2s bands of N, O and F, is left out, so its count can be short.", "Energies are from the valence-band top, and states are counted down to −12 eV, or −17 for Sn 5s. A shell may have gaps between its marks, so its centre is a mean and needn't be a level. Weight in a distant band can pull a mark far out, and the centre too.", "The U lowers the filled states of the shell that it acts on and raises the empty ones, so these figures depend on its size.", "The shares of the highest filled and the lowest empty state are means over any states that are degenerate with them. Those within 0.3 eV can differ, since a flatter band nearby can outweigh that state.", "The rest of the states lies in shells that aren't named, such as most elements' outer s, or in no orbital, as between the atoms. Most metals' empty p shells aren't projected on, so their neighbours' counts and shares take in part of that weight.", "These states are calculated without spin–orbit coupling, which would split Sn 5p.", "The remaining notes are on the crystal's structure and ground state.", "In our tests on oxides, the gap in r²SCAN with a U missed measured ones by 0.5 eV on average, and was about as often too wide as too narrow.", "r²SCAN+U+rVV10 can choose the wrong magnetic order, or give one to a crystal that really has none."], "caution": "The crystal's structure or ground state is in some doubt; see the notes after the results.", "values": {"filled_shells": {"Fe 3d": {"electrons_per_atom": 6.2, "centre_eV": -3.17, "lower_mark_eV": -6.1, "upper_mark_eV": -0.2}, "Sn 5s": {"electrons_per_atom": 1.6, "centre_eV": -4.94, "lower_mark_eV": -8.7, "upper_mark_eV": -1.2}, "Sn 5p": {"electrons_per_atom": 1.2, "centre_eV": -3.95, "lower_mark_eV": -7.3, "upper_mark_eV": -1.4}, "B 2p": {"electrons_per_atom": 1.0, "centre_eV": -6.35, "lower_mark_eV": -8.0, "upper_mark_eV": -4.0}, "O 2p": {"electrons_per_atom": 5.0, "centre_eV": -4.69, "lower_mark_eV": -7.8, "upper_mark_eV": -2.0}}, "shares_within_0.3_eV_of_the_valence_band_top_percent": {"Fe 3d": 92, "O 2p": 5, "Sn 5p": 1, "Sn 5s": 1, "the rest": 2}, "shares_within_0.3_eV_of_the_conduction_band_bottom_percent": {"Sn 5p": 77, "O 2p": 10, "B 2p": 2, "Sn 5s": 1, "the rest": 9}, "shares_of_the_highest_filled_state_percent": {"Fe 3d": 89, "O 2p": 5, "Sn 5s": 2, "Sn 5p": 2, "the rest": 2}, "shares_of_the_lowest_empty_state_percent": {"Sn 5p": 79, "O 2p": 9, "B 2p": 2, "Fe 3d": 1, "the rest": 9}}, "structure": {"cell": {"a": 8.021, "b": 5.64, "c": 6.283, "beta": 96.93}, "sites": [["Fe", "2a", 0, 0, 0], ["Sn", "4i", 0.2901, 0, 0.6714], ["B", "4i", 0.3982, 0, 0.1517], ["O", "4i", 0.2568, 0, 0.0064], ["O", "8j", -0.0192, 0.2938, 0.2241]], "relaxed_in": "r²SCAN+U+rVV10 (U = 2.5 eV on Fe)", "starting_structure": "a calculated one from the Open Quantum Materials Database"}, "ground_state": {"method": "r²SCAN+U+rVV10", "program": "our DFT code", "energy_above_hull_meV_per_atom": 152, "magnetic_order": "antiferromagnetic"}, "notes_on_the_results": {"notes": ["The remaining notes are on the crystal's structure and ground state.", "The crystal's relaxation moved far from the starting structure.", "The electrons with a U may settle in several states, and this is the lowest that a search found in this cell."]}, "run_times": {"this_property": ["Our DFT code, r²SCAN+U+rVV10 single point with density of states (22 atoms, 96 k-points, 768-point k-mesh for the density of states, spin-polarised): 3.1 min on 16 vCPUs (AMD EPYC)."]}}